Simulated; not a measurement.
{"formula": "FePO4", "space_group": "P6_422", "property": "altermagnetism and spin splitting", "method": {"name": "r²SCAN+U (U = 2.5 eV on Fe)", "program": "dft", "known_error": "Its classing of a given order agreed with a second analysis for all 137 antiferromagnets in our tests, so it is as sure as the calculated order and structure."}, "notes": ["These values belong to the calculated collinear order, which may well not be the real one, and another order would have others.", "In the calculated order, spins are opposed in all of the Fe–Fe pairs at 4.74 Å and in none at 5.33 Å. The real crystal's pattern can be another.", "The remaining notes are on the crystal's structure and ground state.", "A real form can lie above another if it is made at high pressure or temperature. DFT can also misrank two forms, as r²SCAN puts rutile above anatase, and hcp Co above bcc.", "In our tests on oxides, the gap in r²SCAN with a U missed measured ones by 0.5 eV on average, and was about as often too wide as too narrow.", "r²SCAN+U can choose the wrong magnetic order, or give one to a crystal that really has none."], "caution": "The crystal's structure or ground state is in some doubt; see the notes after the results.", "values": {"is_altermagnet": false, "largest_spin_moment_within_a_sphere_μB": 3.85}, "measured": ["Measured on FePO4 (Pnma): ordered moment 4.15 μB (for Fe, at 2 K, by neutron diffraction, on a powder)."], "structure": {"cell": {"a": 5.327, "c": 11.759}, "sites": [["Fe", "3c", 0.5, 0, 0], ["P", "3d", 0.5, 0, 0.5], ["O", "12k", 0.1867, 0.4225, 0.7589]], "relaxed_in": "r²SCAN+U (U = 2.5 eV on Fe)", "starting_structure": "a calculated one from the Materials Project"}, "ground_state": {"method": "r²SCAN+U", "program": "dft", "energy_above_hull_meV_per_atom": 39, "magnetic_order": "antiferromagnetic"}, "notes_on_the_results": {"notes": ["It isn't an altermagnet, since a translation takes one spin's atoms to the other's, which makes the two spins' bands the same at every k-point. None of the orders that were searched is one.", "The remaining notes are on the crystal's structure and ground state.", "The crystal lies 39 meV per atom above another structure of this formula, one from the Materials Project in space group P-1.", "Another structure of this formula, a measured one (COD 1518115) in space group P3_121, lies 23 meV per atom below the crystal."]}}